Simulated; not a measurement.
{"subject": "SnO₂ with Ti on 6.25% of the Sn sites (1.7×10²¹ cm⁻³)", "series": ["Dopants on 6.25% of the Sn sites of SnO₂ (1.7×10²¹ cm⁻³)", "Ti on Sn in SnO₂"], "host": {"name": "SnO₂", "space_group": "P4_2/mnm", "conventional_vectors_ang": {"a": [4.759, 0.0, 0.0], "b": [0.0, 4.759, 0.0], "c": [0.0, 0.0, 3.201]}, "about": "Its lattice was relaxed beforehand in our DFT code, with r²SCAN.", "conduction_edge_at": "Γ", "valence_edge_at": "Γ"}, "cell": {"about": "One neutral dopant in a periodic cell with the undoped lattice, so the dopants form an ordered array, all of them substitutional, with no pairs, clusters or compensating defects. It doesn't show whether so much can be dissolved, or how much of it would be active in a real sample. In particular, one neutral dopant can't form a negative DX centre by taking another's electron.", "formula": "Sn15O32Ti", "nearest_dopants_apart_ang": 9.3, "vectors_ang": [[4.759, 4.759, 6.402], [-4.759, 4.759, -6.402], [-4.759, -4.759, 6.402]]}, "structure": {"method": "r²SCAN in VASP 6.6.1 (our patched build), on a k-mesh of 3×3×3, through Γ, with our own optimiser. PBEsol first relaxed 6 starts with no symmetry in a cell of 72 atoms: the dopant on its site, with its neighbours moved out or in, with a bond broken in either of two ways, and shaken. r²SCAN then relaxed the lowest few there, each with the symmetry that it nearly had, and the best once more with no symmetry and a bond stretched. The lowest, and up to three others that might be lower at this concentration, were then relaxed in this cell. A form with less symmetry is taken only if it's lower by about 0.03 eV. In r²SCAN, a dopant whose valence differs from the replaced atom's began with a moment, and unless one is given lost it, or was lower without it. A hybrid's own relaxation, which wasn't run, might trap a carrier that this leaves free.", "site": "Sn site, beside 6 O", "point_group": "mmm", "keeps_the_site's_symmetry": true, "dopant's_move_ang": 0.0, "bonds_ang": ["O 1.988", "O 1.988", "O 1.988", "O 1.988", "O 2.000", "O 2.000"], "the_replaced_atom's_bonds_ang": ["O 2.058", "O 2.058", "O 2.067", "O 2.067", "O 2.067", "O 2.067"], "atoms_near_the_dopant_ang": ["Ti 0.000 0.000 0.000", "O -0.903 0.903 1.524", "O 0.903 -0.903 -1.524", "O 0.903 -0.903 1.524", "O -0.903 0.903 -1.524", "O 1.415 1.414 0.000", "O -1.414 -1.414 0.000", "Sn 0.000 0.000 3.177", "Sn 0.000 0.000 -3.177", "O -3.322 1.468 0.000", "O -1.468 3.322 0.000", "O 1.468 -3.322 0.000", "O 3.322 -1.468 0.000", "Sn 2.364 2.364 1.592", "Sn -2.364 -2.364 -1.592", "Sn -2.364 -2.364 1.592", "Sn 2.364 2.364 -1.592", "Sn -2.371 2.371 1.594", "Sn 2.371 -2.371 -1.594", "Sn 2.371 -2.371 1.594", "Sn -2.371 2.371 -1.594", "O 1.454 1.454 3.203", "O -1.454 -1.454 -3.203", "O 1.454 1.454 -3.203", "O -1.454 -1.454 3.203"]}, "lattice_strain": {"method": "r²SCAN in VASP 6.6.1 (our patched build): the doped cell's stress, less the undoped cell's and corrected for the plane waves' cutoff and the forces left on its atoms, over the host's stiffness. This is the strain that would free the cell, to first order, averaged over the dopant's orientations. It includes the free carriers' own effect. The bands below are at the undoped lattice, and the gap's further change is the undoped host's under this strain, in r²SCAN.", "known_error": "Against measured lattices, for 17 dopants in Si, Ge, diamond, GaAs, GaSb and two oxides, the median error in the strain over the dopants' density was 0.25 Å³, or 9%, with every sign right, which passed our check. In those oxides, Nb's in SrTiO₃ was 1% too large, and Sn's in In₂O₃ 37% too small. It has no layered host.", "mean_linear_strain_percent": -0.275, "by_axis_percent": {"across c": -0.204, "along c": -0.416}, "linear_strain_over_the_dopants'_density_ang3": -1.6, "gap's_further_change_eV": 0.101}, "bands": {"method": "Each method is a self-consistent run in VASP 6.6.1 (our patched build) on the structure above, with a Gaussian smearing of 0.08 eV and no spin–orbit coupling. Our own script unfolds its orbitals by projecting them on the host's Bloch states. A doped cell's band edge is where most of the weight of the host's edge state has gone, so the dopant's own states may lie in the gap beyond it. Where the dopant splits degenerate states, an edge or valley is the mean of those that fold onto one k-point of the cell. Changes are from the same cell with no dopant, and an edge's own shift is against the mean potential at the cores of the host's atoms beyond the dopant's neighbours. A share on an atom is that of the weight within all the atoms' spheres. Carriers count as free where over half of their orbital (or 35%, if that gives a whole number of them) lies on the host's few states nearest the edge, or nearly all on its nearest dozen, and the edge itself holds some. Two filled orbitals that share one such state evenly count as one. The plane waves reach 430 eV, with the PAW files O_GW, Sn_d and Ti_sv. The array folds host states near the conduction edge onto each other, and the dopant's self-consistent potential mixes them. The scattering potential is the root-mean-square matrix element between those that first become nearly level, about 1.90 eV from the edge and 0.82 Å⁻¹ apart, times the cell's volume. Where a second band is nearly level at the same wavevector, the mean includes the element with it too, which may be zero by symmetry. In the Born approximation the rate of scattering between them goes as its square. It isn't a mobility, and says nothing of scattering between other states. It's left out where the dopant mixes them strongly with further levels. Levels are from the doped cell's valence edge, and their ranges are over the k-points that were run. The dopant's own are the states with over a quarter of their weight on it, within the energies that were looked at.", "known_error": "For 11 isovalent dopants in tetrahedral hosts and In₂O₃, HSE06's change of gap, with the lattice free, always had the measured sign, and a median error of 0.02 eV, or 18% (15 to 34% in the meta-GGAs). It missed our check on the differences between one host's dopants. In our tests on F in ZnO and Al in Si, a cutoff of 620 eV with finer grids moved the meta-GGAs' change of gap, Fermi level and mass by at most 1%. For Al in 54 atoms of Si, a finer k-mesh moved HSE06's by 3%, 1% and under 1%. The array's shape matters. For 147 dopants in two shapes of cell, scaled to one concentration, r²SCAN's change of gap differed by a median of 0.012 eV (28% of it), and for one in ten by over 0.04 eV, or more than its own size.", "HSE06, a screened hybrid": {"k_mesh": "2×2×2, shifted off Γ", "spin": "It was run without spin.", "outcome": "It gives no free carriers.", "undoped_gap_eV": 2.827, "gap_change_eV": 0.159, "conduction_edge": {"shift_eV": 0.223, "weight_kept_percent": 93, "on_the_dopant_percent": 1.1}, "valence_edge": {"shift_eV": 0.064, "weight_kept_percent": 98, "on_the_dopant_percent": 0.0}, "gap_between_the_cell's_filled_and_empty_bands_at_the_k_points_run_eV": 2.985, "conduction_band_at_the_level_that_one_electron_for_each_dopant_would_reach": {"slope_over_the_undoped_band's": 0.9, "with_only_the_seven_nearest_put_down_to_the_array": 0.88, "with_the_array's_own_slowing": 0.85, "weight_kept_percent": 69, "on_the_dopant_percent": 17.0, "mostly_in_its_shell": "d", "on_the_replaced_atom_when_undoped_percent": 3.3}, "dopant's_own_levels": [{"shell": "d", "lies": "in the conduction band", "mean_eV": 4.23, "range_eV": [4.12, 4.29], "filled_percent": 0, "on_the_dopant_percent": 62}, {"shell": "d", "lies": "in the conduction band", "mean_eV": 4.76, "range_eV": [4.63, 4.83], "filled_percent": 0, "on_the_dopant_percent": 84}], "energies_looked_at_eV": [-1.2, 6.5]}, "r²SCAN, a meta-GGA": {"k_mesh": "5×5×5, through Γ", "spin": "It was run without spin.", "outcome": "It gives no free carriers.", "undoped_gap_eV": 1.787, "gap_change_eV": 0.171, "conduction_edge": {"shift_eV": 0.222, "weight_kept_percent": 92, "on_the_dopant_percent": 1.4}, "valence_edge": {"shift_eV": 0.051, "weight_kept_percent": 99, "on_the_dopant_percent": 0.0}, "gap_between_the_cell's_filled_and_empty_bands_at_the_k_points_run_eV": 1.958, "scattering_potential_for_electrons_eV_ang3": 75.0, "dopant's_own_levels": [{"shell": "d", "lies": "in the conduction band", "mean_eV": 2.88, "range_eV": [2.81, 2.92], "filled_percent": 0, "on_the_dopant_percent": 79}, {"shell": "d", "lies": "in the conduction band", "mean_eV": 3.43, "range_eV": [3.32, 3.51], "filled_percent": 0, "on_the_dopant_percent": 83}, {"shell": "d", "lies": "in the conduction band", "mean_eV": 5.27, "range_eV": [4.78, 5.92], "filled_percent": 0, "on_the_dopant_percent": 39}], "energies_looked_at_eV": [-1.2, 5.5]}, "TASK, a meta-GGA made for band gaps": {"k_mesh": "5×5×5, through Γ", "spin": "It was run without spin.", "outcome": "It gives no free carriers.", "undoped_gap_eV": 2.658, "gap_change_eV": 0.166, "conduction_edge": {"shift_eV": 0.219, "weight_kept_percent": 92, "on_the_dopant_percent": 1.2}, "valence_edge": {"shift_eV": 0.053, "weight_kept_percent": 99, "on_the_dopant_percent": 0.0}, "gap_between_the_cell's_filled_and_empty_bands_at_the_k_points_run_eV": 2.824, "conduction_band_at_the_level_that_one_electron_for_each_dopant_would_reach": {"slope_over_the_undoped_band's": 0.97, "with_only_the_seven_nearest_put_down_to_the_array": 0.96, "with_the_array's_own_slowing": 0.91, "weight_kept_percent": 89, "on_the_dopant_percent": 3.9, "mostly_in_its_shell": "d", "on_the_replaced_atom_when_undoped_percent": 3.3}, "scattering_potential_for_electrons_eV_ang3": 70.0, "dopant's_own_levels": [{"shell": "d", "lies": "in the conduction band", "mean_eV": 3.37, "range_eV": [3.33, 3.4], "filled_percent": 0, "on_the_dopant_percent": 85}, {"shell": "d", "lies": "in the conduction band", "mean_eV": 3.81, "range_eV": [3.74, 3.88], "filled_percent": 0, "on_the_dopant_percent": 83}, {"shell": "d", "lies": "in the conduction band", "mean_eV": 5.58, "range_eV": [5.15, 6.3], "filled_percent": 0, "on_the_dopant_percent": 47}], "energies_looked_at_eV": [-1.2, 6.3]}, "LAK, a meta-GGA made for gaps and bonding": {"k_mesh": "5×5×5, through Γ", "spin": "It was run without spin.", "outcome": "It gives no free carriers.", "undoped_gap_eV": 2.191, "gap_change_eV": 0.151, "conduction_edge": {"shift_eV": 0.206, "weight_kept_percent": 93, "on_the_dopant_percent": 1.6}, "valence_edge": {"shift_eV": 0.055, "weight_kept_percent": 99, "on_the_dopant_percent": 0.0}, "gap_between_the_cell's_filled_and_empty_bands_at_the_k_points_run_eV": 2.342, "conduction_band_at_the_level_that_one_electron_for_each_dopant_would_reach": {"slope_over_the_undoped_band's": 0.97, "with_only_the_seven_nearest_put_down_to_the_array": 0.96, "with_the_array's_own_slowing": 0.92, "weight_kept_percent": 90, "on_the_dopant_percent": 3.7, "mostly_in_its_shell": "d", "on_the_replaced_atom_when_undoped_percent": 3.4}, "scattering_potential_for_electrons_eV_ang3": 69.0, "dopant's_own_levels": [{"shell": "d", "lies": "in the conduction band", "mean_eV": 3.07, "range_eV": [3.01, 3.1], "filled_percent": 0, "on_the_dopant_percent": 83}, {"shell": "d", "lies": "in the conduction band", "mean_eV": 3.61, "range_eV": [3.49, 3.66], "filled_percent": 0, "on_the_dopant_percent": 82}, {"shell": "d", "lies": "in the conduction band", "mean_eV": 5.47, "range_eV": [4.95, 6.22], "filled_percent": 0, "on_the_dopant_percent": 44}], "energies_looked_at_eV": [-1.2, 5.8]}, "agreement": "The methods agree on the number of free carriers. At the undoped lattice the gap widens in HSE06, r²SCAN, TASK and LAK."}, "run_times": ["PBEsol relaxation of a doped cell in VASP, 6 runs (72 atoms): 306 to 1,135 s each on 8 vCPUs (AMD EPYC, Intel Xeon).", "r²SCAN relaxation of a doped cell in VASP, 3 runs (72 atoms): 1,843 to 2,327 s each on 32 vCPUs (AMD EPYC).", "r²SCAN relaxation of a doped cell in VASP (48 atoms): 1,080 s on 16 vCPUs (AMD EPYC).", "r²SCAN stress of the doped cell in VASP (48 atoms): 706 s on 32 vCPUs (Intel Xeon).", "r²SCAN stress of the undoped cell in VASP (48 atoms): 475 s on 32 vCPUs (AMD EPYC).", "r²SCAN bands of the doped cell in VASP (48 atoms): 688 s on 32 vCPUs (AMD EPYC).", "r²SCAN bands of the undoped cell in VASP (48 atoms): 468 s on 32 vCPUs (AMD EPYC).", "TASK bands of the doped cell in VASP (48 atoms): 1,301 s on 32 vCPUs (AMD EPYC).", "TASK bands of the undoped cell in VASP (48 atoms): 448 s on 32 vCPUs (AMD EPYC).", "LAK bands of the doped cell in VASP (48 atoms): 513 s on 32 vCPUs (Intel Xeon).", "LAK bands of the undoped cell in VASP (48 atoms): 436 s on 32 vCPUs (AMD EPYC).", "HSE06 bands of the doped cell in VASP (48 atoms): 2,339 s on 32 vCPUs (AMD EPYC).", "HSE06 bands of the undoped cell in VASP (48 atoms): 1,456 s on 32 vCPUs (Intel Xeon)."]}